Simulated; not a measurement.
{"formula": "VB2", "space_group": "P6/mmm", "property": "magnetic order and moments", "units": {"net spin moment": "μB per formula unit"}, "notes": ["The measured volume is a single paper's, mostly at room temperature, and other papers' can differ from it by 1 or 2%.", "A ground state's magnetic order is among collinear orders.", "A ground state's net spin moment is of the spins alone.", "A hybrid's magnetic order is among a few collinear orders from r²SCAN's search.", "The starting structure is a measured one from the Crystallography Open Database, with 3 atoms in the primitive cell.", "Each ground state has the lowest of a few collinear magnetic orders, which needn't be the real crystal's.", "A method without structure_from relaxed the crystal itself. Its time sums all of its runs on this crystal, with any search of magnetic orders. A method with structure_from starts from that ground state, whose runs its time leaves out, and so does one with relaxed_again_from, which then relaxes the crystal by its own method. Runs on elements and free atoms, which many crystals share, are mostly left out too. Machines differ, so like runs' times can differ severalfold. K-points are counted before symmetry."], "calculated": {"the local density approximation": [{"method": "LDA", "program": "our DFT code", "values": {"magnetic order": "none", "net spin moment": 0.0}, "volume_above_measured_percent": -5.6, "vCPU_hours": 0.02, "longest_run": "Our DFT code, LDA relaxation (3 atoms, 22×22×22 k-mesh, 3 steps): 6 s on 4 vCPUs (AMD EPYC)"}], "GGAs": [{"method": "AM05", "program": "VASP 6.6.1", "values": {"magnetic order": "none", "net spin moment": 0.0}, "volume_above_measured_percent": -3.8}, {"method": "BLYP", "program": "our DFT code", "values": {"magnetic order": "none", "net spin moment": 0.0}, "volume_above_measured_percent": 2.0, "vCPU_hours": 0.048, "longest_run": "Our DFT code, BLYP relaxation (3 atoms, 10,164 k-points, 4 steps): 11 s on 4 vCPUs (AMD EPYC)"}, {"method": "PBE", "program": "VASP 6.6.1", "values": {"magnetic order": "none", "net spin moment": 0.0}, "volume_above_measured_percent": -1.1}, {"method": "PBE", "program": "our DFT code", "values": {"magnetic order": "none", "net spin moment": 0.0}, "volume_above_measured_percent": -1.1, "vCPU_hours": 0.039, "longest_run": "Our DFT code, PBE relaxation (3 atoms, 22×22×22 k-mesh, 4 steps): 8 s on 4 vCPUs (AMD EPYC)"}, {"method": "PBEsol", "program": "our DFT code", "values": {"magnetic order": "none", "net spin moment": 0.0}, "volume_above_measured_percent": -3.4, "vCPU_hours": 0.039, "longest_run": "Our DFT code, PBEsol relaxation (3 atoms, 22×22×22 k-mesh, 4 steps): 11 s on 4 vCPUs (AMD EPYC)"}, {"method": "PBEsol", "program": "VASP 6.6.1", "values": {"magnetic order": "none", "net spin moment": 0.0}, "volume_above_measured_percent": -3.3}, {"method": "revPBE", "program": "our DFT code", "values": {"magnetic order": "none", "net spin moment": 0.0}, "volume_above_measured_percent": 0.2, "vCPU_hours": 0.043, "longest_run": "Our DFT code, revPBE relaxation (3 atoms, 22×22×22 k-mesh, 4 steps): 8 s on 4 vCPUs (AMD EPYC)"}, {"method": "RPBE", "program": "our DFT code", "values": {"magnetic order": "none", "net spin moment": 0.0}, "volume_above_measured_percent": 0.6, "vCPU_hours": 0.05, "longest_run": "Our DFT code, RPBE relaxation (3 atoms, 22×22×22 k-mesh, 4 steps): 14 s on 4 vCPUs (AMD EPYC)"}], "GGAs with dispersion forces": [{"method": "BEEF-vdW", "program": "VASP 6.6.1", "values": {"magnetic order": "none", "net spin moment": 0.0}, "volume_above_measured_percent": -1.1}, {"method": "optB86b-vdW", "program": "VASP 6.6.1", "values": {"magnetic order": "none", "net spin moment": 0.0}, "volume_above_measured_percent": -1.7}, {"method": "optB88-vdW", "program": "VASP 6.6.1", "values": {"magnetic order": "none", "net spin moment": 0.0}, "volume_above_measured_percent": -0.7}, {"method": "PBE+D3", "program": "our DFT code", "values": {"magnetic order": "none", "net spin moment": 0.0}, "volume_above_measured_percent": -4.2, "vCPU_hours": 0.04, "longest_run": "Our DFT code, PBE+D3 relaxation (3 atoms, 22×22×22 k-mesh, 4 steps): 8 s on 4 vCPUs (AMD EPYC)"}, {"method": "rev-vdW-DF2", "program": "VASP 6.6.1", "values": {"magnetic order": "none", "net spin moment": 0.0}, "volume_above_measured_percent": -1.8}, {"method": "revPBE+D3", "program": "our DFT code", "values": {"magnetic order": "none", "net spin moment": 0.0}, "volume_above_measured_percent": -5.9, "vCPU_hours": 0.041, "longest_run": "Our DFT code, revPBE+D3 relaxation (3 atoms, 22×22×22 k-mesh, 4 steps): 9 s on 4 vCPUs (AMD EPYC)"}, {"method": "rVV10", "program": "VASP 6.6.1", "values": {"magnetic order": "none", "net spin moment": 0.0}, "volume_above_measured_percent": -0.6}, {"method": "vdW-DF-cx", "program": "VASP 6.6.1", "values": {"magnetic order": "none", "net spin moment": 0.0}, "volume_above_measured_percent": -2.1}, {"method": "vdW-DF2", "program": "VASP 6.6.1", "values": {"magnetic order": "none", "net spin moment": 0.0}, "volume_above_measured_percent": 2.5}, {"method": "vdW-DF3-opt2", "program": "VASP 6.6.1", "values": {"magnetic order": "none", "net spin moment": 0.0}, "volume_above_measured_percent": -2.1}], "meta-GGAs": [{"method": "LAK", "program": "VASP 6.6.1", "values": {"magnetic order": "none", "net spin moment": 0.0}, "volume_above_measured_percent": -0.5}, {"method": "MS2", "program": "VASP 6.6.1", "values": {"magnetic order": "none", "net spin moment": 0.0}, "volume_above_measured_percent": -2.5}, {"method": "revTPSS", "program": "VASP 6.6.1", "values": {"magnetic order": "none", "net spin moment": 0.0}, "volume_above_measured_percent": -3.0}, {"method": "r²SCAN", "program": "our DFT code", "values": {"magnetic order": "none", "net spin moment": 0.0}, "volume_above_measured_percent": -2.2, "vCPU_hours": 0.087, "longest_run": "Our DFT code, r²SCAN relaxation (3 atoms, 22×22×22 k-mesh, 5 steps): 17 s on 4 vCPUs (Intel Xeon)"}, {"method": "r²SCAN", "program": "VASP 6.6.1", "values": {"magnetic order": "none", "net spin moment": 0.0}, "volume_above_measured_percent": -2.2}, {"method": "r²SCAN", "program": "ABINIT 10.8.3", "values": {"magnetic order": "none", "net spin moment": 0.0}, "volume_above_measured_percent": -1.8}, {"method": "r²SCAN+D3", "program": "our DFT code", "values": {"magnetic order": "none", "net spin moment": 0.0}, "volume_above_measured_percent": -3.6, "vCPU_hours": 0.076, "longest_run": "Our DFT code, r²SCAN+D3 relaxation (3 atoms, 22×22×22 k-mesh, 5 steps): 18 s on 4 vCPUs (AMD EPYC)"}, {"method": "r²SCAN+D4", "program": "our DFT code", "values": {"magnetic order": "none", "net spin moment": 0.0}, "volume_above_measured_percent": -3.3, "vCPU_hours": 0.078, "longest_run": "Our DFT code, r²SCAN+D4 relaxation (3 atoms, 22×22×22 k-mesh, 5 steps): 14 s on 4 vCPUs (AMD EPYC)"}, {"method": "r²SCAN+rVV10", "program": "our DFT code", "values": {"magnetic order": "none", "net spin moment": 0.0}, "volume_above_measured_percent": -2.6, "vCPU_hours": 0.084, "longest_run": "Our DFT code, r²SCAN+rVV10 single point (6 atoms, 864 k-points, spin-polarised, light settings): 11 s on 4 vCPUs (AMD EPYC)"}, {"method": "r²SCAN-L", "program": "VASP 6.6.1", "values": {"magnetic order": "none", "net spin moment": 0.0}, "volume_above_measured_percent": -1.6}, {"method": "SCAN", "program": "VASP 6.6.1", "values": {"magnetic order": "none", "net spin moment": 0.0}, "volume_above_measured_percent": -2.7}], "hybrid functionals": [{"method": "B3LYP", "program": "our DFT code", "values": {"magnetic order": "none", "net spin moment": 0.0}, "volume_above_measured_percent": -1.5, "vCPU_hours": 1.2, "longest_run": "Our DFT code, B3LYP relaxation (3 atoms, 1,210 k-points, 5 steps): 95 s on 16 vCPUs (AMD EPYC)"}, {"method": "HSE06", "program": "our DFT code", "qualified_as": {"magnetic order": "with moments that are too faint to trust"}, "values": {"magnetic order": "ferromagnetic", "net spin moment": 0.08}, "volume_above_measured_percent": -3.9, "vCPU_hours": 2.5, "longest_run": "Our DFT code, HSE06 relaxation (3 atoms, 1,210 k-points, spin-polarised, 5 steps): 5.1 min on 16 vCPUs (Intel Xeon)"}, {"method": "HSE06+D3", "program": "our DFT code", "qualified_as": {"magnetic order": "with moments that are too faint to trust"}, "values": {"magnetic order": "ferromagnetic", "net spin moment": 0.07}, "volume_above_measured_percent": -7.3, "vCPU_hours": 1.7, "longest_run": "Our DFT code, HSE06+D3 relaxation (3 atoms, 1,210 k-points, spin-polarised, 5 steps): 2.1 min on 16 vCPUs (AMD EPYC)"}, {"method": "HSEsol", "program": "our DFT code", "values": {"magnetic order": "none", "net spin moment": 0.0}, "volume_above_measured_percent": -5.4, "vCPU_hours": 2.4, "longest_run": "Our DFT code, HSEsol relaxation (3 atoms, 1,210 k-points, spin-polarised, 5 steps): 4.4 min on 16 vCPUs (AMD EPYC)"}, {"method": "PBE0", "program": "our DFT code", "values": {"magnetic order": "none", "net spin moment": 0.0}, "volume_above_measured_percent": -4.1, "vCPU_hours": 2.2, "longest_run": "Our DFT code, PBE0 relaxation (3 atoms, 1,210 k-points, spin-polarised, 4 steps): 2.7 min on 16 vCPUs (AMD EPYC)"}, {"method": "r²SCAN0", "program": "our DFT code", "values": {"magnetic order": "none", "net spin moment": 0.0}, "volume_above_measured_percent": -4.7, "vCPU_hours": 2.6, "longest_run": "Our DFT code, r²SCAN0 relaxation (3 atoms, 1,210 k-points, spin-polarised, 4 steps): 2.9 min on 16 vCPUs (AMD EPYC)"}, {"method": "r²SCANh", "program": "our DFT code", "qualified_as": {"magnetic order": "with moments that are too faint to trust"}, "values": {"magnetic order": "ferromagnetic", "net spin moment": 0.08}, "volume_above_measured_percent": -3.3, "vCPU_hours": 2.0, "longest_run": "Our DFT code, r²SCANh relaxation (3 atoms, 1,210 k-points, spin-polarised, 4 steps): 3.1 min on 16 vCPUs (Intel Xeon)"}]}, "without_a_value": [{"methods": ["PBE+U in our DFT code"], "why": "Our set-up doesn't run it: PBE+U's Hubbard U and elements' energies were fitted to oxides, and don't hold in an alloy."}, {"methods": ["OFR2 in VASP"], "why": "Our set-up doesn't run it."}]}